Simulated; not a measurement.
{"material": "amorphous Si₈₃Zr₁₇ oxynitride with 75% N", "family": "silicate glasses and oxynitrides", "design": {"base": "Si", "second": "Zr", "second_percent": 17, "third": null, "third_percent": 0, "fourth": null, "fourth_percent": 0, "nitrogen": 75}, "nominal_atomic_percent": {"N": 44.44, "O": 14.81, "Si": 33.81, "Zr": 6.93}, "method": "One cell of this glass, which learned potentials quenched from the melt and DFT then relaxed. One cell's values scatter about the glass's. Springs kept the hot anions from pairing. So fast a quench leaves more disorder than a real glass has, and the composition may really crystallise or unmix. VASP then calculated the cells in r²SCAN+rVV10 at one k-point, without spin. A cell counts as relaxed if no force is over 0.15 eV/Å. A learned potential proposes how the ions follow a strain or a field, and directions in which it slides are pinned. That can leave one cell's modulus a fifth too high. The moduli are Voigt's averages, an upper bound. Neighbours are counted within 1.32 times the cation's usual distance to its three nearest anions, and their means are over the cations. The mean bond length averages each kind of bond's median. The formation energy is from the elements' crystals and molecules, whose runs had their own cutoff and k-meshes, with no correction. The electrons' responses are plain r²SCAN's. The spectrum is of independent electrons on a finer mesh, with the empty bands raised by HSE06's shift. Tauc's line is fitted where α is 30,000 to 200,000 per cm, and no gap is given where it ends well below the cells' lowest transitions. The index is at 633 nm, from ε∞ in a finite field, with that spectrum's dispersion.", "check_against_measurements": {"summary": "Against measurements on dense films and bulk glasses of oxides and oxynitrides, this method's mean error, and its root-mean-square error in a change, were: density 1% low and 5% (45 cases); Young's modulus 18% low and 21% (29 cases); index 1% high and 3% (34 cases); dielectric constant κ 3% low and 37% (76 cases); Tauc gap 13% low and 23% (31 cases, and 1 with no value). Over amorphous materials of all sorts, they were 1% high and 2% for 50 bond lengths, and 1% high and 13% for 53 coordination numbers. No formation energy or thermal conductivity was compared.", "properties": {"density": {"bar": "met", "least_change_taken_as_resolved": "12%"}, "Young's modulus": {"bar": "missed, with an error in a change of 21% (23% among films), against a bar of 11% and 64% for predicting no change", "least_change_taken_as_resolved": "26%"}, "refractive index": {"bar": "missed, with an error in a change of 4.1% among films, against a bar of 3.5% and 19% for predicting no change", "least_change_taken_as_resolved": "7%"}, "dielectric constant κ": {"bar": "missed, with an error in a change of 37% (45% among films), against a bar of 15% and 90% for predicting no change", "least_change_taken_as_resolved": "45%"}, "Tauc gap": {"bar": "missed, with an error in a change of 23%, against a bar of 9% and 39% for predicting no change", "least_change_taken_as_resolved": "26%"}, "mean bond length": {"bar": "missed, with an error in a change of 2.7% among films, against a bar of 2% and 22% for predicting no change", "least_change_taken_as_resolved": "4%"}, "mean coordination number": {"bar": "missed, with an error in a change of 13% (15% among films), against a bar of 10% and 69% for predicting no change", "least_change_taken_as_resolved": "17%"}}}, "atoms_in_the_cell": {"N": 46, "O": 15, "Si": 35, "Zr": 7}, "density_g_per_cm3": 3.34, "youngs_modulus_gpa": 176.898, "mean_coordination": 4.286, "mean_bond_length_angstrom": 1.824, "formation_energy_ev_per_atom": -1.55, "static_dielectric_constant": 9.424, "refractive_index": 2.042, "tauc_gap_ev": 3.528, "bulk_modulus_gpa": 115.573, "shear_modulus_gpa": 71.049, "electronic_dielectric_constant": 4.004, "hse06_gap_between_levels_at_gamma_ev": 3.058, "failures": [], "structure_from_the_learned_potential": {"cubic_cell_side_angstrom": 10.783, "positions_angstrom": {"N": [[2.14, 2.979, 5.614], [0.651, 10.446, 9.202], [2.06, 5.073, 4.537], [1.907, 0.559, 2.252], [4.73, 4.398, 5.739], [8.129, 2.6, 4.673], [1.518, 3.087, 1.141], [10.413, 6.612, 1.307], [3.089, 9.197, 3.323], [3.86, 3.255, 3.389], [5.797, 0.88, 4.416], [1.407, 5.145, 7.261], [10.475, 9.566, 6.73], [8.54, 1.839, 8.984], [1.834, 0.545, 6.946], [0.806, 2.379, 8.621], [0.548, 10.628, 4.479], [6.505, 5.067, 9.791], [1.285, 8.982, 0.957], [7.568, 6.234, 1.424], [1.125, 7.334, 5.398], [9.264, 9.326, 0.627], [0.348, 7.46, 8.278], [9.856, 3.986, 8.238], [8.355, 10.621, 4.429], [2.968, 0.94, 9.811], [6.215, 3.971, 2.643], [5.746, 2.178, 9.092], [3.024, 0.889, 4.467], [6.649, 6.211, 4.897], [10.117, 1.358, 1.137], [7.407, 4.018, 7.313], [2.393, 6.817, 2.598], [10.123, 4.278, 5.586], [9.108, 6.04, 9.792], [8.756, 6.361, 7.039], [9.637, 4.234, 0.769], [4.613, 9.521, 5.942], [6.947, 0.812, 6.793], [8.601, 5.068, 3.37], [1.177, 5.0, 10.024], [9.834, 1.381, 6.513], [3.942, 7.179, 4.873], [7.059, 7.912, 9.912], [7.156, 10.257, 9.22], [3.741, 4.854, 1.062]], "O": [[3.408, 3.54, 9.644], [4.877, 8.881, 8.448], [8.578, 7.886, 4.842], [7.239, 0.009, 2.108], [4.369, 1.511, 6.647], [10.197, 8.834, 2.833], [5.055, 6.674, 7.107], [2.749, 7.788, 7.475], [4.619, 2.355, 0.863], [9.228, 8.657, 8.874], [5.26, 6.348, 2.653], [10.541, 3.136, 3.158], [5.888, 9.09, 3.65], [7.065, 8.309, 7.052], [3.853, 7.792, 0.926]], "Si": [[9.082, 5.614, 1.879], [4.231, 2.085, 10.046], [0.009, 9.195, 8.318], [0.823, 4.139, 8.549], [5.099, 6.086, 5.555], [6.774, 10.496, 3.641], [9.295, 3.737, 4.169], [0.327, 0.227, 6.138], [7.673, 7.198, 5.937], [2.853, 1.453, 5.985], [1.061, 4.381, 5.758], [5.417, 0.362, 6.013], [2.116, 10.529, 3.712], [4.436, 8.795, 4.352], [6.476, 8.79, 8.535], [6.778, 5.624, 2.967], [3.354, 4.012, 4.825], [1.433, 6.92, 7.078], [7.334, 6.368, 10.51], [8.191, 9.226, 10.155], [4.679, 3.632, 1.916], [8.968, 4.654, 6.899], [3.89, 6.378, 1.792], [10.527, 8.347, 1.301], [4.252, 8.215, 7.1], [9.926, 2.163, 8.047], [1.749, 0.858, 8.613], [2.588, 8.369, 1.847], [2.314, 6.735, 4.294], [10.6, 2.932, 1.433], [10.515, 5.562, 10.747], [2.447, 4.141, 0.144], [9.482, 7.018, 8.426], [7.06, 1.068, 8.544], [8.31, 1.105, 5.611]], "Zr": [[5.634, 4.154, 8.123], [6.075, 2.952, 4.457], [1.951, 2.318, 3.215], [9.213, 10.713, 2.355], [10.353, 8.674, 4.878], [8.182, 3.777, 9.7], [1.195, 0.396, 0.424]]}}, "structure_relaxed_by_dft": {"cubic_cell_side_angstrom": 10.76, "positions_angstrom": {"N": [[2.138, 2.963, 5.594], [0.641, 10.428, 9.192], [2.063, 5.06, 4.524], [1.928, 0.546, 2.24], [4.716, 4.384, 5.739], [8.12, 2.587, 4.655], [1.516, 3.057, 1.12], [10.397, 6.608, 1.302], [3.079, 9.162, 3.314], [3.858, 3.233, 3.377], [5.794, 0.883, 4.402], [1.426, 5.125, 7.244], [10.444, 9.539, 6.717], [8.521, 1.862, 8.977], [1.827, 0.523, 6.924], [0.816, 2.368, 8.607], [0.532, 10.609, 4.459], [6.488, 5.043, 9.778], [1.286, 8.982, 0.944], [7.552, 6.241, 1.44], [1.108, 7.301, 5.385], [9.234, 9.318, 0.651], [0.345, 7.436, 8.264], [9.843, 3.98, 8.209], [8.335, 10.585, 4.427], [2.977, 0.934, 9.773], [6.21, 3.96, 2.648], [5.738, 2.173, 9.065], [3.026, 0.874, 4.453], [6.632, 6.196, 4.888], [10.1, 1.353, 1.136], [7.377, 4.018, 7.271], [2.378, 6.795, 2.577], [10.107, 4.264, 5.571], [9.072, 6.018, 9.769], [8.747, 6.357, 7.014], [9.608, 4.228, 0.767], [4.6, 9.501, 5.927], [6.934, 0.808, 6.782], [8.586, 5.063, 3.372], [1.178, 4.989, 10.005], [9.808, 1.382, 6.506], [3.926, 7.161, 4.871], [7.034, 7.907, 9.908], [7.139, 10.25, 9.214], [3.739, 4.836, 1.055]], "O": [[3.405, 3.529, 9.614], [4.853, 8.879, 8.44], [8.524, 7.889, 4.819], [7.233, 0.034, 2.102], [4.356, 1.514, 6.63], [10.197, 8.812, 2.838], [5.036, 6.652, 7.109], [2.737, 7.773, 7.459], [4.623, 2.345, 0.85], [9.216, 8.64, 8.883], [5.234, 6.325, 2.663], [10.529, 3.137, 3.147], [5.876, 9.065, 3.634], [7.035, 8.296, 7.051], [3.846, 7.771, 0.904]], "Si": [[9.069, 5.619, 1.887], [4.241, 2.072, 10.007], [0.013, 9.174, 8.303], [0.826, 4.127, 8.53], [5.081, 6.067, 5.55], [6.762, 10.467, 3.629], [9.281, 3.727, 4.159], [0.31, 0.225, 6.123], [7.647, 7.19, 5.933], [2.843, 1.435, 5.971], [1.063, 4.366, 5.74], [5.408, 0.363, 5.999], [2.107, 10.493, 3.704], [4.425, 8.772, 4.34], [6.45, 8.786, 8.538], [6.763, 5.622, 2.971], [3.349, 3.996, 4.809], [1.427, 6.897, 7.061], [7.298, 6.362, 10.504], [8.169, 9.222, 10.15], [4.684, 3.616, 1.907], [8.945, 4.645, 6.876], [3.88, 6.361, 1.777], [10.513, 8.345, 1.296], [4.24, 8.203, 7.088], [9.913, 2.162, 8.039], [1.75, 0.851, 8.587], [2.579, 8.348, 1.827], [2.302, 6.721, 4.277], [10.572, 2.928, 1.424], [10.493, 5.56, 10.718], [2.446, 4.128, 0.136], [9.455, 7.003, 8.414], [7.05, 1.078, 8.531], [8.29, 1.094, 5.604]], "Zr": [[5.604, 4.16, 8.084], [6.073, 2.946, 4.461], [1.957, 2.3, 3.211], [9.209, 10.704, 2.371], [10.314, 8.632, 4.87], [8.175, 3.797, 9.695], [1.215, 0.433, 0.418]]}}, "run_times": ["melt and quench on the learned potential PET-MAD-S 1.6 (with VASP's single points, to correct its pressure), 6 runs (96 to 103 atoms): 3,158 to 8,153 s each on 4 vCPUs (AMD EPYC, Intel Xeon).", "r²SCAN+rVV10 relaxation in VASP, 6 runs (96 to 103 atoms): 211 to 403 s each on 16 vCPUs (AMD EPYC, Intel Xeon).", "r²SCAN response to a field in VASP, 4 runs (96 to 103 atoms): 657 to 2,074 s each on 16 vCPUs (AMD EPYC, Intel Xeon).", "r²SCAN+rVV10 force constants in VASP, 4 runs (96 to 103 atoms): 330 to 639 s each on 16 vCPUs (AMD EPYC, Intel Xeon).", "r²SCAN+rVV10 elastic constants in VASP, 6 runs (96 to 103 atoms): 476 to 1,659 s each on 16 vCPUs (AMD EPYC, Intel Xeon).", "HSE06 levels in VASP, 4 runs (96 to 103 atoms): 108 to 629 s each on 16 vCPUs (AMD EPYC, Intel Xeon).", "r²SCAN optical spectrum in VASP, 4 runs (96 to 103 atoms): 365 to 570 s each on 16 vCPUs (AMD EPYC, Intel Xeon)."]}